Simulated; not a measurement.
{"title": "HCl splitting its H–Cl bond, from starts over Ti and NH, on bare TiN(100) (after 1 HCl)", "sort": "an anion's further protonation", "process": "chemical etching, by neutral molecules or atoms in a vacuum, with no ions, light or solvent", "equation": "*NH + HCl(g) → Cl (on 1 Ti) + *NH–H", "notation": "A star marks an atom that is bound to the rest of the solid, a dot a dangling bond, and (g) one molecule or atom in the gas. A cation is written with every halogen that touches it, shared ones included, and without its other anions, so that isn't its valence.", "surface": "bare TiN(100). The surface had already been through *Ti + *N + HCl(g) → *Ti–Cl + *N–H. Each earlier step gave the lowest such product that a search found, whatever its barrier.", "molecules": ["HCl, hydrogen chloride"], "series": [{"series": "A molecule parts over two of the surface's atoms (the etchant: HCl; the proton's relay: none; the earlier steps: 1 × HCl on one anion; the atoms to which its halves are drawn: a cation and NH)", "what_changes": "the surface and its site", "here": "bare TiN(100); Ti and NH"}, {"series": "A molecule parts over two of the surface's atoms (the etchant: HX; the proton's relay: none; the surface: bare TiN(100); the earlier steps: 1 × HX on one N; the atoms to which its halves are drawn: Ti and NH)", "what_changes": "the halogen X", "here": "Cl"}], "method": {"slab": "The slab was cut from the bulk crystal, with 4 atomic layers. The lowest 2 are held at the bulk's places. For this record DFT relaxed all but the 52 held atoms of the slab's 106 (Ti₅₂N₅₂HCl), in a periodic cell of 10.77 by 10.77 Å at 90° (1.16 nm²) that is 25 Å high.", "dft": "Plane-wave PAW DFT, with a cutoff of 510 eV (around which the plane waves fade out), a 3×3 mesh of k-points centred on Γ, Gaussian smearing of 0.2 eV and a dipole correction. Each gas is one molecule in a box, at the same cutoff. Structures were converged on r²SCAN+rVV10's own forces, to 0.03 eV/Å unless a doubt says otherwise, by our optimiser, in which a learned potential only chooses the next point. Each energy is then a single point with a search for lower electronic states, magnetic ones included. The values in rev-vdW-DF2 and RPBE are such single points on r²SCAN+rVV10's structures, and not those methods' own minima or saddles. RPBE has no dispersion term, so can put a state that dispersion binds, as it does a large adsorbed molecule, far too high.", "search": "Paths were searched with the potential PET-MAD (PET-MAD-S 1.6, learned from r²SCAN without spin), with D3(BJ) added. From 5 choices of reacting atoms it relaxed 101 poses with the bonds half made, tried to climb from 7 of them to saddles, and drove the bonds from 10 other starts, and found 4 paths, repeats included. 4 of the lowest paths were then tried in DFT. The record gives one that runs downhill from the gas if there is one, and otherwise the lowest, preferring those without side reactions. Each saddle has a negative curvature in DFT, and was followed down on both sides. A lower path, or another reaction altogether, may exist. Any barrier between the gas and the path's start wasn't searched for in DFT. Beside those counts, a second search from 25 new starts, with another learned potential, offered DFT two further paths.", "zero_point_terms": "They are harmonic, from the vibrations of 13 atoms at and around the reacting bonds, with all the others held.", "warnings": "The optimiser's points go through the program's interface for dynamics, which can warn of a trajectory's energy whenever the search jumps to an unrelated structure. A real change of electronic state at a given structure shows against its single point, and is then listed as a doubt."}, "known_errors": ["This sort of step hasn't been checked against measurements. Where 17 saddles from the same search were set against experiments, mostly for small molecules on silicon and metals, r²SCAN+rVV10's energy from the gas was off by 0.38 eV on average (70% of their mean size), and too low in 16. In a related check of 14 measured bonds of H, O, Cl and I atoms to metals, r²SCAN+rVV10 overbound by a mean 12% (28% in the four with a halogen), where RPBE erred by 5%.", "In a random 44 steps with a whole barrier, a harder search from another seed moved that by a mean 0.04 eV (3%), and lowered no highest saddle by over 0.05 eV, but in two it found only a barrier 0.3 or 0.5 eV (5 or 48%) higher. Of eight with a partial or stray path, it lowered one by 1.05 eV (75% of those barriers' mean). Of 11 with no barrier, it gave a saddle in one. ", "Energies are electronic ones, extrapolated to no smearing, with no zero-point, thermal or entropy terms and no spin–orbit coupling. They hold for this slab and coverage, and the slab's size wasn't varied for this case.", "A surface that earlier steps prepared may not be in its lowest form. ", "In tests on other adsorbates, a slab of six layers bound them less strongly than this one, by a mean 0.09 eV in r²SCAN+rVV10 (1 to 11%)."], "reacting_bonds": {"mechanism_searched": "The molecule's Cl is drawn towards Ti, but may end elsewhere. Its H goes to NH.", "site_and_mechanism": "over two bonded atoms", "bonds_to_form": ["N92–H108"], "bonds_to_break": ["Cl107–H108"], "pairs_that_the_search_drew_together": ["Ti80–Cl107"], "bonds_free_to_break_or_stay": ["Ti80–N92"]}, "outcome": "One saddle was found on the path. In the adsorbed complex H108 is shared between the acid's own Cl107 and the surface's Cl105, at 1.56 and 1.55 Å, and Cl107 is also bonded to Ti84. That counts as adsorption, by a strong hydrogen bond. The lowest product found is another form of Cl (on 1 Ti) + *NH–H.", "values": [{"quantity": "barrier", "definition": "The energy of the saddle less that of the adsorbed complex. The path itself starts 0.35 eV above the latter, and no barrier between those two was calculated.", "eV": {"r²SCAN+rVV10": 0.85, "rev-vdW-DF2": 0.83, "RPBE": 0.77}, "agreement": "The slab's 2 methods with dispersion span 0.02 eV, or 2% of r²SCAN+rVV10's value.", "zero_point_term_to_add_eV": {"r²SCAN+rVV10": 0.0}}, {"quantity": "saddle's energy from the gas", "definition": "The energy of the saddle less that of the reactants apart. It's negative where the saddle lies below the gas's level.", "eV": {"r²SCAN+rVV10": -0.13, "rev-vdW-DF2": -0.04, "RPBE": 0.4}, "agreement": "The slab's 2 methods with dispersion agree on the sign, and span 0.09 eV, or 69% of r²SCAN+rVV10's value. RPBE, without dispersion, has the opposite sign to r²SCAN+rVV10.", "zero_point_term_to_add_eV": {"r²SCAN+rVV10": 0.0}}, {"quantity": "reverse barrier", "definition": "The energy of the saddle less that of the path's end.", "eV": {"r²SCAN+rVV10": 0.43, "rev-vdW-DF2": 0.41, "RPBE": 0.55}, "agreement": "The slab's 2 methods with dispersion span 0.02 eV, or 5% of r²SCAN+rVV10's value.", "zero_point_term_to_add_eV": {"r²SCAN+rVV10": -0.14}}, {"quantity": "adsorption energy", "definition": "The energy of the adsorbed complex less that of the reactants apart. It's negative where the gas binds, before it reacts. Only places near the reacting sites were searched.", "eV": {"r²SCAN+rVV10": -0.98, "rev-vdW-DF2": -0.87, "RPBE": -0.38}, "agreement": "The slab's 2 methods with dispersion agree on the sign, and span 0.11 eV, or 11% of r²SCAN+rVV10's value. RPBE, without dispersion, has the same sign as r²SCAN+rVV10.", "zero_point_term_to_add_eV": {"r²SCAN+rVV10": 0.0}}, {"quantity": "reaction energy", "definition": "The energy of the path's end less that of the reactants apart. It's negative where the step releases energy. The product is the minimum in which this path ends, and may not be the lowest.", "eV": {"r²SCAN+rVV10": -0.56, "rev-vdW-DF2": -0.45, "RPBE": -0.15}, "agreement": "The slab's 2 methods with dispersion agree on the sign, and span 0.11 eV, or 20% of r²SCAN+rVV10's value. RPBE, without dispersion, has the same sign as r²SCAN+rVV10.", "zero_point_term_to_add_eV": {"r²SCAN+rVV10": 0.14}}, {"quantity": "reaction energy to the lowest product found", "definition": "The energy of the same bond's splitting, to the lowest product found, which another step's search on this surface had reached, and DFT relaxed again here. No path to that product was calculated. This case's series take this value. Its route or site: over two bonded atoms. In it Ti79 is bonded to N101, N102, N104, N66 and Cl107; N92 is bonded to H106, H108, Ti84 and Ti80; Cl107 is bonded to Ti79; H108 is bonded to N92. The lowest product also has Ti82–Cl105 formed, and Ti58–N92, Ti79–N92, Ti83–N92 and Ti83–Cl105 parted, which its energy includes.", "eV": {"r²SCAN+rVV10": -1.28, "rev-vdW-DF2": -1.07, "RPBE": -0.93}, "agreement": "The slab's 2 methods with dispersion agree on the sign, and span 0.21 eV, or 16% of r²SCAN+rVV10's value. RPBE, without dispersion, has the same sign as r²SCAN+rVV10."}], "rate_constants": {"about": "log₁₀ of rates in s⁻¹ over one saddle at one site, by harmonic transition-state theory. Each takes its method's energies, and r²SCAN+rVV10's quantum vibrations of the atoms that the zero-point terms cover, with those under 50 cm⁻¹ raised to that. The spread is that of the methods with dispersion. It isn't the whole error, since tunnelling, other paths, anharmonic motion and the other atoms' entropy are left out. None is given where a barrier is too low for the theory, or from a molecule that the method binds by under 3kT. They haven't been checked against measurements, and aren't rates of growth or etching.", "tables": [{"of": "From the gas over the saddle. It's for a free site and an ideal gas at 1 Torr, and holds while adsorbed molecules mostly desorb again. None is given where they would mostly fill the site.", "rates": [{"celsius": 250, "log10_per_second": {"r²SCAN+rVV10": 4.1, "rev-vdW-DF2": 3.2, "RPBE": -1.0}, "spread_in_decades": 0.9}, {"celsius": 600, "log10_per_second": {"r²SCAN+rVV10": 3.6, "rev-vdW-DF2": 3.2, "RPBE": 0.6}, "spread_in_decades": 0.4}]}, {"of": "From the adsorbed complex over the saddle. The molecule can desorb instead, so this doesn't rank gases by how readily they react.", "rates": [{"celsius": 25, "log10_per_second": {"r²SCAN+rVV10": -1.4, "rev-vdW-DF2": -1.1, "RPBE": -0.1}, "spread_in_decades": 0.3}, {"celsius": 250, "log10_per_second": {"r²SCAN+rVV10": 4.8, "rev-vdW-DF2": 5.0, "RPBE": 5.6}, "spread_in_decades": 0.2}, {"celsius": 600, "log10_per_second": {"r²SCAN+rVV10": 8.1, "rev-vdW-DF2": 8.3, "RPBE": 8.6}, "spread_in_decades": 0.2}]}, {"of": "Backwards from the path's end over the saddle.", "rates": [{"celsius": 25, "log10_per_second": {"r²SCAN+rVV10": 7.6, "rev-vdW-DF2": 8.0, "RPBE": 5.6}, "spread_in_decades": 0.4}, {"celsius": 250, "log10_per_second": {"r²SCAN+rVV10": 9.8, "rev-vdW-DF2": 10.0, "RPBE": 8.7}, "spread_in_decades": 0.2}, {"celsius": 600, "log10_per_second": {"r²SCAN+rVV10": 11.1, "rev-vdW-DF2": 11.2, "RPBE": 10.4}, "spread_in_decades": 0.1}]}]}, "states": {"about": "All of these are r²SCAN+rVV10's, unless a key names another method. An atom's number is its place in the cell, and a bonded neighbour is any atom within about 1.3 times the sum of the covalent radii, which at a saddle can be a mere contact. Energies count from the surface before the step, with any arriving gas far away. An imaginary wavenumber is from DFT's curvature along a direction that the optimiser's model gave, so its size is a lower limit. Stiff vibrations are the harmonic ones above 1300 cm⁻¹, of the atoms around the reacting bonds alone. Where a molecule has no bound empty level, its LUMO is a state of its box. A d band's centre is taken from 10 eV below the Fermi level to 5 eV above. The dipole is the whole cell's, and is positive where its positive end is on top.", "in_order": [{"state": "the surface before the step", "is": "a minimum", "lengths_Å": {"Ti80–N92": 2.17}, "stiff_vibrations_per_cm": [3183], "bonded_neighbours_Å": {"Ti80": "N67 1.99, N94 2.03, N93 2.12, N102 2.13, N92 2.17", "N92": "H106 1.04, Ti80 2.17, Ti79 2.22, Ti84 2.22, Ti58 2.26, Ti83 2.30"}, "bader_charges_e": {"Ti80": 1.84, "N92": -1.72}, "work_function_eV": 3.62, "d_band_centres_from_the_fermi_level_eV": {"Ti80": 0.59}, "dipole_e_Å": -0.69}, {"state": "the arriving gas", "is": "a molecule of HCl", "lengths_Å": {"Cl107–H108": 1.28}, "stiff_vibrations_per_cm": [2972], "bonded_neighbours_Å": {"Cl107": "H108 1.28", "H108": "Cl107 1.28"}, "bader_charges_e": {"Cl107": -0.29, "H108": 0.29}, "homo_lumo_gap_eV": {"r²SCAN+rVV10": 7.77}}, {"state": "the adsorbed complex", "is": "a minimum off the path, the lowest that was found with the gas whole or only sharing its H, which may lie at another site", "energy_eV": -0.98, "lengths_Å": {"Cl107–H108": 1.56, "H108–Cl105": 1.55, "Cl107–Ti84": 2.59}, "stiff_vibrations_per_cm": [3349], "bonded_neighbours_Å": {"Ti84": "N97 2.02, N71 2.08, N96 2.12, N93 2.14, N92 2.26, Cl107 2.59", "Cl105": "H108 1.55, Ti83 2.59", "Cl107": "H108 1.56, Ti84 2.59", "H108": "Cl105 1.55, Cl107 1.56"}, "bader_charges_e": {"Ti84": 1.88, "Cl105": -0.6, "Cl107": -0.6, "H108": 0.41, "sum over the atoms from the gas": -0.19}, "work_function_eV": 3.61, "dipole_e_Å": -0.68, "other_bonds_since_the_reactants": "Ti84–Cl107 and Cl105–H108 formed"}, {"state": "the path's start", "is": "a minimum", "energy_eV": -0.63, "lengths_Å": {"N92–H108": 2.83, "Cl107–H108": 1.35, "Ti80–Cl107": 2.91, "Ti80–N92": 2.17}}, {"state": "the saddle", "is": "a saddle", "energy_eV": -0.13, "lengths_Å": {"N92–H108": 1.51, "Cl107–H108": 1.45, "Ti80–Cl107": 2.64, "Ti80–N92": 2.22}, "angles_deg": {"Cl107–H108–N92": 169, "Ti80–N92–H108": 65}, "imaginary_wavenumber_per_cm": 463, "stiff_vibrations_per_cm": [1557, 2885], "bonded_neighbours_Å": {"Ti80": "N94 1.99, N67 2.06, N93 2.12, N102 2.14, N92 2.22, H108 2.10, Cl107 2.64", "N92": "H106 1.05, Ti80 2.22, Ti79 2.26, Ti84 2.27, Ti83 2.40, Ti58 2.51", "Cl107": "H108 1.45, Ti80 2.64", "H108": "Cl107 1.45, Ti80 2.10"}, "bader_charges_e": {"Ti80": 1.85, "N92": -1.68, "Cl107": -0.52, "H108": 0.37, "sum over the atoms from the gas": -0.15}, "work_function_eV": 3.96, "dipole_e_Å": -0.91}, {"state": "the path's end", "is": "a minimum", "energy_eV": -0.56, "lengths_Å": {"N92–H108": 1.05, "Cl107–H108": 2.05, "Ti80–Cl107": 2.43, "Ti80–N92": 2.44}, "stiff_vibrations_per_cm": [1676, 2869, 2932], "bonded_neighbours_Å": {"Ti80": "N94 1.94, N93 2.12, N102 2.13, N67 2.16, N92 2.44, Cl107 2.43", "N92": "H108 1.05, H106 1.05, Ti79 2.36, Ti84 2.36, Ti83 2.44, Ti80 2.44", "Cl107": "Ti80 2.43", "H108": "N92 1.05"}, "bader_charges_e": {"Ti80": 1.88, "N92": -1.59, "Cl107": -0.7, "H108": 0.41, "sum over the atoms from the gas": -0.29}, "work_function_eV": 4.34, "dipole_e_Å": -1.15, "other_bonds_since_the_reactants": "Ti58–N92 parted"}]}, "structures": {"about": "Positions in Å of the reacting groups and the atoms that hold them, with the vacuum along +z. The minima and saddles are r²SCAN+rVV10's. The slab is periodic in its plane, so two bonded atoms may be printed a cell apart.", "the path's start": "Ti58 0.42 -2.08 10.22; N67 0.00 0.00 10.25; Ti79 -1.76 -2.49 12.22; Ti80 -0.01 0.09 12.29; Ti83 0.84 -4.26 12.35; Ti84 2.59 -1.64 12.22; N92 0.41 -2.03 12.38; N93 2.08 0.42 12.37; N94 -0.42 2.08 12.42; N102 -2.08 -0.41 12.37; H106 0.45 -2.27 13.38; Cl107 0.08 -0.40 15.15; H108 0.35 -1.73 15.19", "the saddle": "Ti58 0.42 -2.08 10.22; N67 0.00 -0.01 10.25; Ti79 -1.76 -2.49 12.25; Ti80 -0.02 0.14 12.30; Ti83 0.86 -4.33 12.39; Ti84 2.59 -1.64 12.25; N92 0.40 -2.00 12.72; N93 2.08 0.42 12.36; N94 -0.42 2.09 12.38; N102 -2.09 -0.41 12.36; H106 0.51 -2.59 13.58; Cl107 0.02 -0.10 14.94; H108 0.23 -1.13 13.95", "the path's end": "Ti58 0.41 -2.07 10.12; N67 0.00 -0.01 10.28; Ti79 -1.75 -2.50 12.29; Ti80 -0.04 0.22 12.43; Ti83 0.87 -4.36 12.43; Ti84 2.57 -1.65 12.29; N92 0.41 -2.07 13.15; N93 2.07 0.41 12.36; N94 -0.43 2.12 12.33; N102 -2.08 -0.41 12.36; H106 0.57 -2.80 13.89; Cl107 -0.14 0.43 14.84; H108 0.25 -1.35 13.89"}, "run_times": ["search for the lowest product with the learned potential PET-MAD and D3(BJ) (106 atoms): 134 s on 16 vCPUs (AMD EPYC).", "r²SCAN+rVV10 relaxation, with the learned potential PET-MAD choosing the steps, 7 runs (104 to 108 atoms): 102 to 814 s each on 16 vCPUs (AMD EPYC, AMD EPYC 9755, Intel Xeon).", "r²SCAN+rVV10 single point, with a search for lower electronic states, 10 runs (104 to 108 atoms): 528 to 1,938 s each on 16 vCPUs (AMD EPYC, AMD EPYC 9755, Intel Xeon, Intel Xeon 6975P-C).", "r²SCAN+rVV10 relaxation of a molecule in the DFT code, with the learned potential PET-MAD choosing the steps (2 atoms): 11 s on 8 vCPUs (AMD EPYC).", "r²SCAN+rVV10 single point of a molecule in the DFT code, with a search for lower electronic states (2 atoms): 14 s on 8 vCPUs (AMD EPYC).", "relaxations with the learned potential PET-MAD and D3(BJ) (106 atoms): 128 s on 8 vCPUs (AMD EPYC).", "search for the step's paths with the learned potential PET-MAD and D3(BJ) (108 atoms): 607 s on 16 vCPUs (AMD EPYC).", "starts for a second search with the learned potential PET-MAD and D3(BJ) (108 atoms): 270 s on 8 vCPUs (AMD EPYC).", "searches for saddles and their ends with a learned potential, and not DFT (108 atoms): 27 s on one shared H100.", "single points on a second search's paths with the learned potential PET-MAD and D3(BJ) (108 atoms): 87 s on 4 vCPUs (AMD EPYC).", "r²SCAN+rVV10 search for saddles and their ends in the DFT code, with the learned potential PET-MAD choosing the steps (108 atoms): 2,469 s on 16 vCPUs (Intel Xeon).", "rev-vdW-DF2 single point, with a search for lower electronic states, 2 runs (106 to 108 atoms): 525 to 634 s each on 16 vCPUs (AMD EPYC 9755, Intel Xeon).", "RPBE single point, with a search for lower electronic states, 2 runs (106 to 108 atoms): 588 to 767 s each on 16 vCPUs (AMD EPYC 9755, Intel Xeon).", "rev-vdW-DF2 single point of a molecule in the DFT code, with a search for lower electronic states (2 atoms): 8 s on 8 vCPUs (AMD EPYC).", "RPBE single point of a molecule in the DFT code, with a search for lower electronic states (2 atoms): 5 s on 8 vCPUs (AMD EPYC).", "rev-vdW-DF2 single points on 3 structures in the DFT code, with a search for lower electronic states (108 atoms): 2,133 s on 16 vCPUs (AMD EPYC 9755).", "RPBE single points on 3 structures in the DFT code, with a search for lower electronic states (108 atoms): 2,006 s on 16 vCPUs (AMD EPYC 9755).", "r²SCAN+rVV10 force constants by finite differences in the DFT code, 4 runs (106 to 108 atoms): 1,866 to 6,011 s each on 16 vCPUs (AMD EPYC, AMD EPYC 9755, Intel Xeon).", "r²SCAN+rVV10 force constants by finite differences in the DFT code (2 atoms): 21 s on 8 vCPUs (AMD EPYC)."]}